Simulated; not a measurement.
{"formula": "Cu7Ag", "space_group": "C2/m", "property": "Bader charges", "method": {"name": "r²SCAN, with Bader's analysis of the density", "program": "our DFT code", "known_error": "In our tests on over 100 crystals, our DFT code's and VASP's mean charges of an element differed by 0.01 e in the median, and by about 0.3 e at most, in perchlorates, where our DFT code's match a calculation with all the electrons."}, "notes": ["A Bader charge is not an oxidation state: in a salt it's usually smaller, and in an alloy it also counts how the atoms share the space.", "Our own script averages the atoms' charges, and gives any maximum of the density on a bond between two like atoms of a non-metal or metalloid to those atoms.", "Electrons between the atoms, as in an electride, count as an atom's unless the density has a maximum there."], "values": {"mean_charges_e": {"Cu": 0.03, "Ag": -0.18}, "mean_basin_volumes_Å3": {"Cu": 11.8, "Ag": 15.1}}, "structure": {"cell": {"a": 8.959, "b": 5.184, "c": 4.469, "beta": 109.66}, "sites": [["Cu", "2a", 0, 0, 0], ["Cu", "4e", 0.25, 0.25, 0], ["Cu", "4h", 0, 0.2403, 0.5], ["Cu", "4i", 0.2455, 0, 0.4862], ["Ag", "2b", 0, 0.5, 0]], "relaxed_in": "r²SCAN", "starting_structure": "a calculated one from the Open Quantum Materials Database"}, "ground_state": {"method": "r²SCAN", "program": "our DFT code", "energy_above_hull_meV_per_atom": 63, "magnetic_order": "none"}, "notes_on_the_results": {"notes": ["The remaining notes are on the crystal's structure and ground state.", "Another structure of this formula, one from OQMD in space group Pmmm, lies 13 meV per atom below the crystal."]}, "run_times": {"this_property": ["Our DFT code, r²SCAN single point with Bader charges (8 atoms, 1,000 k-points): 23 s on 16 vCPUs (AMD EPYC)."]}}